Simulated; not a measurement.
{"formula": "Ba(C2H2O4)(C2O4)·2H2O", "space_group": "C2/c", "property": "Seebeck coefficient against doping and temperature", "of": {"carriers": "holes"}, "method": {"name": "Boltzmann equation at a constant relaxation time, on r²SCAN's bands with spin–orbit coupling and without rVV10", "program": "The DFT code and BoltzTraP2 26.3.1", "known_error": "In our only tests with gaps over 1 eV in r²SCAN, on three oxides and TiCoSb, whose gaps reach 2.2 eV, it fell short of all 14 measured coefficients, typically by a third. Our checks add no k-points between the lines that a note describes, so a value can occasionally be off by several times what they show, above all where many bands cross near an edge, as in a supercell."}, "notes": ["Each mass is that of one parabolic band with as many holes and the same conductivity or Seebeck coefficient.", "The values without an axis are for grains of all orientations side by side. In so low a symmetry the axes are the conductivity's principal ones, which are found anew at each doping and temperature.", "While one sign of carrier conducts, the coefficient depends on how the relaxation time changes with energy, and not on its length. The second set of values has scattering in proportion to the density of states, which in doped crystals missed measurements by more, nearly always falling short, and sometimes had the wrong sign.", "Doping only moves the Fermi level in the static crystal's bands, which is crude at 10²¹ per cm³. Phonon drag and polarons are left out, and whether the crystal can be so doped or so heated isn't calculated.", "The remaining notes are on the crystal's structure and ground state.", "The gap in r²SCAN+rVV10 is typically 20 to 30% too narrow, by our tests."], "caution": "Some of these results are doubtful; see the notes after them.", "structure": {"cell": {"a": 14.295, "b": 5.323, "c": 12.261, "beta": 116.15}, "sites": [["Ba", "4e", 0, 0.1613, 0.25], ["H", "8f", 0.1076, 0.0841, 0.0452], ["H", "8f", 0.1901, 0.2655, 0.8137], ["H", "8f", 0.2324, 0.0814, 0.7489], ["C", "8f", 0.0239, 0.3875, 0.9818], ["C", "8f", 0.2341, 0.1619, 0.5391], ["O", "8f", 0.0111, 0.3575, 0.8776], ["O", "8f", 0.0772, 0.2418, 0.0737], ["O", "8f", 0.1372, 0.1195, 0.4971], ["O", "8f", 0.1881, 0.0896, 0.7901], ["O", "8f", 0.197, 0.4233, 0.3646]], "relaxed_in": "r²SCAN+rVV10", "starting_structure": "a calculated one from the Materials Project"}, "values": {"net_doping_per_cm3": [1e+18, 1e+19, 1e+20, 1e+21], "seebeck_coefficient_microvolt_per_K": {"300 K": [780, 582, 383, 180], "600 K": [796, 597, 398, 194], "900 K": [812, 613, 414, 211]}, "seebeck_coefficient_with_scattering_by_density_of_states_microvolt_per_K": {"300 K": [767, 568, 370, 176], "600 K": [800, 601, 403, 200], "900 K": [824, 626, 427, 227]}, "seebeck_coefficient_by_axis_microvolt_per_K": {"best conducting": {"300 K": [782, 584, 385, 181], "600 K": [796, 597, 398, 193], "900 K": [812, 614, 415, 212]}, "second": {"300 K": [779, 581, 382, 180], "600 K": [796, 597, 398, 193], "900 K": [810, 612, 413, 210]}, "third": {"300 K": [776, 578, 379, 176], "600 K": [796, 597, 398, 194], "900 K": [812, 614, 415, 213]}}, "conductivity_over_relaxation_time_1e18_per_ohm_m_s": {"300 K": [0.0017, 0.017, 0.17, 1.5], "600 K": [0.001, 0.01, 0.1, 0.91], "900 K": [0.00072, 0.0072, 0.071, 0.66]}, "conductivity_over_relaxation_time_by_axis_1e18_per_ohm_m_s": {"best conducting": {"300 K": [0.0023, 0.023, 0.22, 2.1], "600 K": [0.0014, 0.013, 0.13, 1.2], "900 K": [0.00096, 0.0096, 0.095, 0.88]}, "second": {"300 K": [0.0019, 0.019, 0.18, 1.7], "600 K": [0.0011, 0.011, 0.11, 1.0], "900 K": [0.00078, 0.0078, 0.078, 0.72]}, "third": {"300 K": [0.00097, 0.0097, 0.096, 0.85], "600 K": [0.00057, 0.0057, 0.056, 0.51], "900 K": [0.0004, 0.004, 0.04, 0.37]}}, "fermi_level_below_the_valence_band_top_eV": {"300 K": [-0.19, -0.13, -0.07, 0.0], "600 K": [-0.42, -0.3, -0.18, -0.05], "900 K": [-0.66, -0.48, -0.3, -0.11]}, "conductivity_mass_in_electron_masses": {"300 K": [17, 17, 17, 18], "600 K": [28, 28, 28, 31], "900 K": [39, 39, 40, 43]}, "seebeck_mass_in_electron_masses": {"300 K": [9.2, 9.2, 9.1, 8.0], "600 K": [5.2, 5.2, 5.1, 4.5], "900 K": [3.9, 3.9, 3.9, 3.5]}, "highest_power_factor_over_relaxation_time_1e10_W_per_m_K2_s": {"300 K": 5.0, "600 K": 3.4, "900 K": 2.9}, "doping_at_that_power_factor_per_cm3": {"300 K": 8e+20, "600 K": 9e+20, "900 K": 1e+21}, "seebeck_coefficient_at_that_power_factor_microvolt_per_K": {"300 K": 197, "600 K": 204, "900 K": 211}, "gap_of_these_bands_eV": 3.76}, "ground_state": {"method": "r²SCAN+rVV10", "program": "dft", "energy_above_hull_meV_per_atom": 49, "magnetic_order": "none"}, "notes_on_the_results": {"notes": ["The holes are so heavy that they may hop rather than move in bands, which the calculation assumes.", "The bands have a gap of 3.76 eV, against a gap of 3.76 eV without spin–orbit coupling.", "Within 0.3 eV of their top, the valence bands have maxima at Γ (one valley), at the zone-boundary point k = (0, 0, 0.5) (one valley, 0.03 eV lower), at a point near k = (1, 0.33, −0.5) (2 valleys, 0.03 eV lower), at a point near k = (0, 0.5, 0) (2 valleys, 0.25 eV lower) and further off at other points. Here k is in the reciprocal axes of the conventional cell. Valleys with a barrier of under 15 meV between them count as one. Where two bands cross, the interpolation can make the crossing look like a valley.", "The sums count the calculated bands' states within 1.2 eV of the band edges, with BoltzTraP2's limit on the Fermi function's argument (fd._FD_XMAX) set to 60. For the second set, our script finds the mean squared velocity at each energy in bins of 0.005 meV, on up to eight randomly shifted k-meshes.", "BoltzTraP2 interpolated the bands from 490 k-points that symmetry leaves distinct, and misses further points near the edges by about 1 meV. The crystal's lattice planes lie up to 11.0 Å apart, so each k-point near a band edge was put on a line of 16 across the zone, at right angles to those planes. As a check, the sums were repeated with lines of half as many, and with a Fourier series that is smoother from one line to the next, each time with other random shifts. That changes the given tables of Seebeck coefficients and conductivities by 4% or less, with a coefficient's size taken as at least 86 μV/K and at most 500.", "The highest power factor is sought among the dopings of 10¹⁷ to 10²¹ per cm³ that give the coefficient the carriers' own sign, and leave the Fermi level within 0.5 eV of the gap. At 900 K it is still rising at one of those limits."]}, "run_times": {"this_property": ["r²SCAN single point, 2 runs (42 atoms): 7 s (30 k-points) and 17 s (108 k-points) on 16 vCPUs (AMD EPYC).", "r²SCAN single point with band energies, 2 runs (42 atoms, 30 k-points): 10 s (bands at 12 k-points) and 20 s (bands at 64 k-points) on 16 vCPUs (AMD EPYC).", "r²SCAN+SOC single point with band energies, 2 runs (42 atoms, 30 k-points): 47 s (bands at 40 k-points) and 60 s (bands at 35 k-points) on 16 vCPUs (Intel Xeon).", "r²SCAN+SOC single point with band energies, 3 runs (42 atoms, 30 k-points): from 2.0 min to 4.1 min (both of those: bands at 154 k-points) on 16 vCPUs (Intel Xeon), summing to 8.9 min.", "BoltzTraP2, band interpolation and Boltzmann transport, 3 runs (42 atoms, 18 bands): from 31 s (490 irreducible k-points) to 33 s (250 irreducible k-points) on 4 vCPUs (AMD EPYC), summing to 96 s.", "BoltzTraP2, band interpolation and search for valleys (42 atoms, 18 bands, 35 irreducible k-points): 3 s on 4 vCPUs (AMD EPYC).", "Together these used 3.2 vCPU-hours."]}}